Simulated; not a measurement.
{"formula": "C10H16Cl2N4", "space_group": "C2/c", "property": "spin–orbit splittings at the band edges", "method": {"name": "r²SCAN with spin–orbit coupling", "program": "dft", "known_error": "In our tests on 11 semiconductors with no atom heavier than tellurium, r²SCAN's split-off energies were typically 5% under the measured ones (in Carrier and Wei, arXiv:cond-mat/0403409), while its gaps are usually too narrow, and its spin splittings have had only one test against measurement (Sakano et al., arXiv:1205.3005)."}, "notes": ["The bands, and so the gap, were made self-consistent with spin–orbit coupling, with no atom moved.", "The crystal has an inversion, which with time reversal keeps every level twofold, so no band's spins are split.", "Coordinates of k are in the reciprocal axes of the conventional cell.", "The remaining notes are on the crystal's structure and ground state.", "In a crystal of molecules, the gap in r²SCAN+rVV10 was typically 35 to 45% narrower than by G₀W₀ in our tests."], "values": {"r²SCAN_gap_without_the_coupling_eV": 4.66, "r²SCAN_gap_with_the_coupling_eV": 4.66, "valence_top_at": "zone-boundary point k = (0.5, 0.5, 0)", "conduction_bottom_at": "near k = (0.04, 0.29, 0)", "valence_spin_splitting_meV": 0, "valence_spin_splitting_coefficient_α_eV_Å": 0, "conduction_spin_splitting_meV": 0, "conduction_spin_splitting_coefficient_α_eV_Å": 0}, "structure": {"cell": {"a": 15.471, "b": 8.052, "c": 9.949, "beta": 101.35}, "sites": [["C", "8f", 0.0174, 0.063, 0.3272], ["C", "8f", 0.0816, 0.2056, 0.3698], ["C", "8f", 0.1025, 0.2728, 0.6174], ["C", "8f", 0.1982, 0.0939, 0.5631], ["C", "8f", 0.2186, 0.1186, 0.701], ["H", "8f", 0.0372, 0.0746, 0.1181], ["H", "8f", 0.051, 0.0543, 0.8588], ["H", "8f", 0.0489, 0.3263, 0.3591], ["H", "8f", 0.0467, 0.3553, 0.6076], ["H", "8f", 0.1324, 0.2066, 0.3077], ["H", "8f", 0.1527, 0.2736, 0.8293], ["H", "8f", 0.23, 0.0168, 0.4987], ["H", "8f", 0.2281, 0.4266, 0.2209], ["N", "8f", 0.126, 0.1919, 0.5132], ["N", "8f", 0.1581, 0.2305, 0.7318], ["Cl", "8f", 0.1191, 0.354, 1.0015]], "relaxed_in": "r²SCAN+rVV10", "starting_structure": "a measured one from the Crystallography Open Database"}, "ground_state": {"method": "r²SCAN+rVV10", "program": "dft", "energy_above_hull_meV_per_atom": 175, "magnetic_order": "none"}, "notes_on_the_results": {"notes": ["Without the coupling, neither edge is a threefold level that lies clear of the other bands, so no split-off energy is given.", "The remaining notes are on the crystal's structure and ground state.", "Its volume ends 6% smaller than in the measured structure from which it began. The calculation leaves out thermal and zero-point expansion."]}, "run_times": {"this_property": ["r²SCAN single point, 2 runs (64 atoms): 5 s (18 k-points) and 12 s (72 k-points) on 16 vCPUs (AMD EPYC).", "r²SCAN single point with band energies, 3 runs (64 atoms, 18 k-points): from 11 s (bands at 45 k-points) to 28 s (bands at 61 k-points) on 16 vCPUs, summing to 50 s.", "r²SCAN+SOC single point with band energies (64 atoms, 18 k-points, with a search for the band edges over many further k-points): 24 s on 16 vCPUs (AMD EPYC).", "Together these used 24 vCPU-minutes."]}}